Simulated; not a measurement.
{"title": "On LiF(100), HI hands one I to one Li atom, and leaves with one of the surface's halogen atoms", "sort": "barrier of a ligand exchange", "process": "A model of a step in thermal atomic layer etching. Materials and reagents are varied systematically, so this pair needn't be a known or workable etch.", "equation": "F* + HI → I* + HF", "notation": "A star marks what is bound to the surface. Each gas is the one written molecule, though some would condense or form dimers, as those of Al and Ga do strongly.", "surface": "LiF(100). The reacting atom is one of the top Li atoms, chosen for its low coordination. It starts with 5 F as neighbours, of which no F is terminal. Only paths that hand the ligand to that atom were searched.", "series": [{"series": "On fluorides and fluorinated surfaces, HI hands one I to a metal atom, and leaves with one of the surface's halogen atoms", "what_changes": "the surface", "here": "LiF(100)"}, {"series": "On LiF(100), a reagent hands one I to one Li atom, and leaves with one of the surface's halogen atoms", "what_changes": "the reagent", "here": "HI"}, {"series": "On LiF(100), HL hands one L to one Li atom, and leaves with one of the surface's halogen atoms", "what_changes": "the ligand L", "here": "I"}], "method": {"slab": "The slab was cut from the crystal, at r²SCAN+rVV10's lattice, as a stoichiometric and nonpolar one whose ending the learned potential PET-MAD chose. Both its sides were relaxed in r²SCAN+rVV10 before its lowest atoms were held. For this record DFT relaxed all but the 60 held atoms of the slab's 150 (Li₇₅F₇₅), in a periodic cell of 11.58 by 11.58 Å at 118° (1.18 nm²) that is 25 Å high.", "dft": "Plane-wave PAW DFT, with a cutoff of 570 eV (around which the plane waves fade out), the Γ point alone, Gaussian smearing of 0.02 eV and a dipole correction. Each gas is one molecule in a box, at the same cutoff. Structures were converged on r²SCAN+rVV10's own forces, to 0.03 eV/Å unless a doubt says otherwise, by our optimiser, in which a learned potential only chooses the next point. Each energy is then a single point with a search for lower electronic states, magnetic ones included. The values in HSE06-D3(BJ), rev-vdW-DF2, RPBE and ωB97M-V are such single points on r²SCAN+rVV10's structures, and not those methods' own minima or saddles. RPBE has no dispersion term, so can put a state that dispersion binds, as it does a large adsorbed molecule, far too high.", "search": "Paths were searched with the potential PET-MAD (PET-MAD-S 1.6, learned from r²SCAN without spin), with D3(BJ) added. From 16 choices of reacting atoms it relaxed 191 poses with the bonds half made, tried to climb from 15 of them to saddles, and drove the bonds from 20 other starts, and found 19 paths, repeats included. The choices were of these sorts: H goes to a bridging F of the same Li atom; H goes to a bridging F that isn't bonded to that Li atom. 2 of the lowest paths were then tried in DFT. The record gives one that runs downhill from the gas if there is one, and otherwise the lowest, preferring those without side reactions. A lower path, or another reaction altogether, may exist. Any barrier between the gas and the path's start wasn't searched for in DFT. Where a path's products lie above its saddle, it was ranked mostly by their energy in the potential. The potential also searched for deeper bound states, from about 30 starts in which the ligand had already passed. By the potential, none was deep enough for its rise to the products to exceed the path's largest.", "zero_point_terms": "They are harmonic, from the vibrations of 9 atoms at and around the reacting bonds, with all the others held.", "warnings": "The optimiser's points go through the program's interface for dynamics, which can warn of a trajectory's energy whenever the search jumps to an unrelated structure. A real change of electronic state at a given structure shows against its single point, and is then listed as a doubt."}, "known_errors": ["This sort missed our check against the temperatures at which chlorosilanes begin to exchange Cl for F on fluoride powders, which tests only an order. Over 14 cases, the path's highest point over the free reagent in r²SCAN+rVV10 put 16 of 22 like pairs (73%) in the measured order, where the mark was 75% and chance gives 50%. No other reagent or sort of surface was tested. Si(CH₃)₄, which doesn't react, lay above SiCl₄ on 5 of the 5 fluorides that have both values, where the mark was 5 of 6. No single step's measured barrier was found.", "A search with twice the effort and another seed led DFT to a highest saddle or a product over 0.1 eV lower in 8 of 28 repeated cases (by up to 1.19 eV), and to another sort of outcome in 3. On bare oxides alone, it found a lower one in 4 of 7. A finer k-mesh changed 14 cases' energies by 0.003 eV on average (0.4% of their mean size), and by at most 0.01.", "Molecules and crystals passed our check of the changes between like cases, against measured or tabulated enthalpies, which include the vibrations that these energies lack. r²SCAN+rVV10's mean errors, with their shares of the enthalpies' mean size, were 0.17 eV (5%) for 19 sublimations of halides, 0.10 eV (9%) for 13 gaseous dimers and adducts, 0.31 eV (33%) for 9 gas reactions that each exchange two to four F for Cl (half of it from InF₃ alone) and 0.33 eV (35%) for 4 reactions that form gaseous acetylacetonates. In the first two groups its values mostly lie above the enthalpies. On r²SCAN+rVV10's structures the four shares were 4, 8, 50 and 52% in HSE06-D3(BJ); 11, 10, 39 and 46% in rev-vdW-DF2; 43, 42, 41 and 53% in RPBE; 4, 5, 35 and 24% in ωB97M-V.", "Energies are electronic ones, extrapolated to no smearing, with no zero-point, thermal or entropy terms and no spin–orbit coupling. They hold for this slab and coverage, and the slab's size wasn't varied for this case."], "doubts": ["Some of these results are doubtful; see the notes after them."], "reacting_bonds": {"site_and_mechanism": "H goes to a bridging F that isn't bonded to that Li atom", "bonds_to_form": ["I152–Li52", "H151–F127"], "bonds_to_break": ["H151–I152"], "bonds_free_to_break_or_stay": ["F127–Li47", "F127–Li49", "F127–Li58", "F127–Li59", "F127–Li61"]}, "outcome": "No saddle was found on this path. The atoms were dragged into the product's bonding, and fell out of it when they were let go. So as far as it was followed, the step needs only the rise to the products apart. The rest of the way to the gas wasn't calculated.", "values": [{"quantity": "rise with no saddle", "definition": "The energy of the products apart less that of the path's start. r²SCAN+rVV10 found no saddle on the way. The other methods didn't test for one.", "eV": {"r²SCAN+rVV10": 0.74, "HSE06-D3(BJ)": 0.5, "rev-vdW-DF2": 0.78, "RPBE": 0.57, "ωB97M-V": 0.59}, "agreement": "The slab's 4 methods with dispersion span 0.28 eV, or 38% of r²SCAN+rVV10's value.", "zero_point_term_to_add_eV": {"r²SCAN+rVV10": 0.03}}, {"quantity": "largest rise", "definition": "Each method's own largest rise from one state to a later one, between the reactants and the products, among the states that it calculated. In r²SCAN+rVV10 it's from the path's start to the products apart.", "eV": {"r²SCAN+rVV10": 0.74, "HSE06-D3(BJ)": 0.5, "rev-vdW-DF2": 0.78, "RPBE": 0.62, "ωB97M-V": 0.59}, "agreement": "The slab's 4 methods with dispersion span 0.28 eV, or 38% of r²SCAN+rVV10's value.", "zero_point_term_to_add_eV": {"r²SCAN+rVV10": 0.03}}, {"quantity": "adsorption energy", "definition": "The energy of the path's start less that of the reactants apart. It's negative where the gas binds, before it reacts. Only places near the reacting sites were searched.", "eV": {"r²SCAN+rVV10": -0.26, "HSE06-D3(BJ)": -0.38, "rev-vdW-DF2": -0.21, "RPBE": 0.06, "ωB97M-V": -0.17}, "agreement": "The slab's 4 methods with dispersion agree on the sign, and span 0.21 eV, or 81% of r²SCAN+rVV10's value. RPBE, without dispersion, has the opposite sign to r²SCAN+rVV10.", "zero_point_term_to_add_eV": {"r²SCAN+rVV10": 0.03}}, {"quantity": "reaction energy", "definition": "The energy of the products apart less that of the reactants apart. It's negative where the step releases energy. The surface after was relaxed from this path's end, and may not be in its lowest form.", "eV": {"r²SCAN+rVV10": 0.48, "HSE06-D3(BJ)": 0.12, "rev-vdW-DF2": 0.57, "RPBE": 0.62, "ωB97M-V": 0.41}, "agreement": "The slab's 4 methods with dispersion agree on the sign, and span 0.45 eV, or 94% of r²SCAN+rVV10's value. RPBE, without dispersion, has the same sign as r²SCAN+rVV10.", "zero_point_term_to_add_eV": {"r²SCAN+rVV10": 0.07}}], "notes": ["Once the gas had left, the ligand moved to another atom, from Li52 to Li47, Li49, Li58 and Li61.", "DFT also converged a saddle of a proposed path, at +0.52 eV from the reactants apart, which isn't on the path that is given."], "states": {"about": "All of these are r²SCAN+rVV10's, unless a key names another method. An atom's number is its place in the cell, and a bonded neighbour is any atom within about 1.3 times the sum of the covalent radii, which at a saddle can be a mere contact. Energies count from the surface before the step, with any arriving gas far away. Stiff vibrations are the harmonic ones above 1300 cm⁻¹, of the atoms around the reacting bonds alone. A slab's gap and edges are those of the whole thin slab at its k-points, surface states and underside included, so they aren't the material's own. Where a molecule has no bound empty level, its LUMO is a state of its box. The dipole is the whole cell's, and is positive where its positive end is on top.", "in_order": [{"state": "the surface before the step", "is": "a minimum", "lengths_Å": {"F127–Li47": 1.99, "F127–Li49": 1.99, "F127–Li58": 1.98, "F127–Li59": 2.0, "F127–Li61": 1.99}, "bonded_neighbours_Å": {"Li47": "F106 1.95, F121 1.98, F130 1.99, F132 1.99, F127 1.99", "Li49": "F108 1.95, F127 1.99, F134 1.99, F121 1.99, F126 1.99", "Li52": "F110 1.95, F129 1.99, F124 1.99, F122 1.99, F123 1.99", "Li58": "F112 1.95, F127 1.98, F132 1.99, F122 1.99, F129 1.99", "Li59": "F112 1.99, F106 1.99, F114 1.99, F108 1.99, F88 2.00, F127 2.00", "Li61": "F114 1.95, F128 1.98, F127 1.99, F129 1.99, F134 1.99", "F127": "Li58 1.98, Li49 1.99, Li61 1.99, Li47 1.99, Li59 2.00"}, "bader_charges_e": {"Li47": 0.92, "Li49": 0.92, "Li52": 0.92, "Li58": 0.92, "Li59": 0.91, "Li61": 0.92, "F127": -0.91}, "gap_eV": {"r²SCAN+rVV10": 7.77, "HSE06-D3(BJ)": 8.75}, "band_edges_from_the_vacuum_eV": {"r²SCAN+rVV10": {"highest_filled": -8.18, "lowest_empty": -0.41}, "HSE06-D3(BJ)": {"highest_filled": -9.27, "lowest_empty": -0.53}}, "dipole_e_Å": -0.02}, {"state": "the arriving gas", "is": "a molecule of HI", "lengths_Å": {"H151–I152": 1.61}, "stiff_vibrations_per_cm": [2320], "bonded_neighbours_Å": {"H151": "I152 1.61", "I152": "H151 1.61"}, "bader_charges_e": {"H151": -0.06, "I152": 0.06}, "homo_lumo_gap_eV": {"r²SCAN+rVV10": 5.61, "HSE06-D3(BJ)": 6.19}}, {"state": "the path's start", "is": "a minimum", "energy_eV": -0.26, "lengths_Å": {"I152–Li52": 4.92, "H151–F127": 1.69, "H151–I152": 1.65, "F127–Li47": 2.04, "F127–Li49": 2.02, "F127–Li58": 2.07, "F127–Li59": 2.06, "F127–Li61": 2.04}, "stiff_vibrations_per_cm": [1920], "bonded_neighbours_Å": {"Li47": "F130 1.94, F106 1.95, F132 1.98, F121 1.99, F127 2.04", "Li49": "F108 1.95, F126 1.95, F121 1.99, F134 1.99, F127 2.02", "Li52": "F110 1.97, F123 1.98, F124 1.99, F122 1.99, F129 1.99", "Li58": "F122 1.93, F112 1.95, F132 1.98, F129 1.99, F127 2.07", "Li59": "F88 1.98, F112 1.98, F106 1.98, F114 1.98, F108 1.98, F127 2.06", "Li61": "F128 1.94, F114 1.95, F129 1.99, F134 1.99, F127 2.04", "F127": "Li49 2.02, Li61 2.04, Li47 2.04, Li59 2.06, Li58 2.07", "H151": "I152 1.65", "I152": "H151 1.65"}, "bader_charges_e": {"Li47": 0.92, "Li49": 0.92, "Li52": 0.92, "Li58": 0.91, "Li59": 0.91, "Li61": 0.92, "F127": -0.88, "H151": 0.07, "I152": -0.12, "sum over the atoms from the gas": -0.04}, "gap_eV": {"r²SCAN+rVV10": 6.02, "HSE06-D3(BJ)": 6.38}, "dipole_e_Å": -0.29}, {"state": "the path's end", "is": "no minimum, but the point to which the atoms were dragged", "energy_eV": 0.21, "lengths_Å": {"I152–Li52": 3.28, "H151–F127": 1.04, "H151–I152": 2.14, "F127–Li47": 2.18, "F127–Li49": 2.19, "F127–Li58": 2.26, "F127–Li59": 2.64, "F127–Li61": 2.21}, "other_bonds_since_the_reactants": "Li58–I152 formed"}, {"state": "the surface after the step", "is": "a minimum", "lengths_Å": {"I152–Li52": 4.86}, "bonded_neighbours_Å": {"Li47": "F130 1.86, F121 2.02, F132 2.03, F106 2.03, I152 2.81", "Li49": "F126 1.86, F134 2.03, F108 2.03, F121 2.03, I152 2.81", "Li52": "F110 1.96, F124 1.97, F129 1.97, F123 1.97, F122 2.01", "Li58": "F122 1.86, F132 2.02, F112 2.03, F129 2.03, I152 2.81", "Li59": "F88 1.87, F108 1.96, F112 1.96, F114 1.96, F106 1.96", "Li61": "F128 1.86, F129 2.02, F134 2.03, F114 2.03, I152 2.81", "I152": "Li49 2.81, Li61 2.81, Li47 2.81, Li58 2.81"}, "bader_charges_e": {"Li47": 0.91, "Li49": 0.91, "Li52": 0.92, "Li58": 0.91, "Li59": 0.91, "Li61": 0.91, "I152": -0.85}, "gap_eV": {"r²SCAN+rVV10": 5.19, "HSE06-D3(BJ)": 5.52}, "band_edges_from_the_vacuum_eV": {"r²SCAN+rVV10": {"highest_filled": -6.43, "lowest_empty": -1.24}, "HSE06-D3(BJ)": {"highest_filled": -6.87, "lowest_empty": -1.35}}, "dipole_e_Å": -0.55, "other_bonds_since_the_reactants": "Li47–I152, Li49–I152, Li58–I152 and Li61–I152 formed"}, {"state": "the leaving gas", "is": "a molecule of HF", "lengths_Å": {"H151–F127": 0.92}, "stiff_vibrations_per_cm": [4093], "bonded_neighbours_Å": {"F127": "H151 0.92", "H151": "F127 0.92"}, "bader_charges_e": {"F127": -0.72, "H151": 0.72}, "homo_lumo_gap_eV": {"r²SCAN+rVV10": 9.74, "HSE06-D3(BJ)": 10.74}}]}, "structures": {"about": "Positions in Å of the reacting groups and the atoms that hold them, with the vacuum along +z. The minima and saddles are r²SCAN+rVV10's. The slab is periodic in its plane, so two bonded atoms may be printed a cell apart.", "the path's start": "Li47 9.91 1.06 13.93; Li49 7.12 0.36 13.93; Li52 11.24 -4.43 13.94; Li58 10.62 -1.74 13.94; Li59 8.86 -0.68 11.97; Li61 7.81 -2.43 13.93; F88 8.86 -0.68 9.99; F106 9.88 1.02 11.98; F108 7.16 0.34 11.98; F110 11.24 -4.43 11.98; F112 10.56 -1.70 11.98; F114 7.84 -2.38 11.98; F121 8.18 2.04 13.99; F122 12.27 -2.73 13.98; F123 10.22 -6.13 13.99; F124 12.95 -5.45 13.99; F126 5.45 1.36 13.99; F127 8.84 -0.68 14.03; F128 6.81 -4.09 13.98; F129 9.54 -3.40 13.98; F130 10.91 2.73 13.98; F132 11.58 0.00 13.97; F134 6.13 -1.36 13.99; H151 9.16 -0.84 15.68; I152 9.69 -1.11 17.22", "the surface after the step": "Li47 9.97 1.17 14.05; Li49 7.01 0.43 14.05; Li52 11.24 -4.45 13.93; Li58 10.71 -1.79 14.05; Li59 8.86 -0.68 11.86; Li61 7.75 -2.53 14.06; F88 8.86 -0.68 9.98; F106 9.86 0.99 12.04; F108 7.19 0.32 12.04; F110 11.25 -4.43 11.97; F112 10.53 -1.68 12.03; F114 7.86 -2.35 12.04; F121 8.17 2.09 13.95; F122 12.30 -2.74 13.98; F123 10.23 -6.14 13.97; F124 12.94 -5.44 13.97; F126 5.42 1.38 13.98; F128 6.79 -4.13 13.99; F129 9.55 -3.45 13.95; F130 10.93 2.76 13.99; F132 11.63 0.01 13.95; F134 6.09 -1.38 13.95; I152 8.86 -0.68 15.86"}, "notes_on_the_results": {"doubts": ["The path was followed only to where the leaving halogen is still bonded to the surface, so a saddle may follow, and the rise may be larger."]}, "run_times": ["search for a molecule's low forms with the learned potential OrbMol-v2, 2 runs (2 atoms): 9 to 16 s each on 8 vCPUs (AMD EPYC).", "search for the step's paths with the learned potential PET-MAD and D3(BJ) (152 atoms): 3,722 s on 16 vCPUs (AMD EPYC).", "r²SCAN+rVV10 relaxation, with the learned potential PET-MAD choosing the steps, 5 runs (150 to 152 atoms): 24 to 122 s each on 16 vCPUs (AMD EPYC).", "r²SCAN+rVV10 single point, with a search for lower electronic states, 7 runs (150 to 152 atoms): 33 to 132 s each on 16 vCPUs (AMD EPYC, Intel Xeon).", "r²SCAN+rVV10 relaxation of a molecule in the DFT code, with the learned potential PET-MAD choosing the steps, 3 runs (2 atoms): 15 to 21 s each on 8 vCPUs (AMD EPYC, Intel Xeon).", "r²SCAN+rVV10 single point of a molecule in the DFT code, with a search for lower electronic states, 5 runs (2 atoms): 14 to 56 s each on 8 vCPUs (AMD EPYC, Intel Xeon).", "r²SCAN+rVV10 search for saddles and their ends in the DFT code, with the learned potential PET-MAD choosing the steps (152 atoms): 2,059 s on 16 vCPUs (Intel Xeon).", "rev-vdW-DF2 single point of a molecule in the DFT code, with a search for lower electronic states, 4 runs (2 atoms): 14 to 21 s each on 8 vCPUs (AMD EPYC).", "RPBE single point of a molecule in the DFT code, with a search for lower electronic states, 4 runs (2 atoms): 8 to 11 s each on 8 vCPUs (AMD EPYC).", "HSE06-D3(BJ) single point of a molecule in the DFT code, with a search for lower electronic states, 4 runs (2 atoms): 13 to 23 s each on 8 vCPUs (AMD EPYC, Intel Xeon).", "ωB97M-V single point of a molecule in the DFT code, with a search for lower electronic states, 4 runs (2 atoms): 36 to 90 s each on 8 vCPUs (AMD EPYC).", "rev-vdW-DF2 single point, with a search for lower electronic states, 3 runs (150 atoms): 28 to 48 s each on 16 vCPUs (AMD EPYC).", "RPBE single point, with a search for lower electronic states, 3 runs (150 atoms): 17 to 24 s each on 16 vCPUs (AMD EPYC).", "HSE06-D3(BJ) single point, with a search for lower electronic states (150 atoms): 15 s on one H100.", "ωB97M-V single point, with a search for lower electronic states (150 atoms): 19 s on one H100.", "rev-vdW-DF2 single points on 2 structures in the DFT code, with a search for lower electronic states (152 atoms): 165 s on 16 vCPUs (Intel Xeon).", "RPBE single points on 2 structures in the DFT code, with a search for lower electronic states (152 atoms): 146 s on 16 vCPUs (Intel Xeon).", "HSE06-D3(BJ) single points on 2 structures in the DFT code, with a search for lower electronic states (152 atoms): 38 s on one H100.", "ωB97M-V single points on 2 structures in the DFT code, with a search for lower electronic states (152 atoms): 45 s on one H100.", "r²SCAN+rVV10 force constants by finite differences in the DFT code, 3 runs (150 to 152 atoms): 228 to 644 s each on 16 vCPUs (AMD EPYC, Intel Xeon).", "r²SCAN+rVV10 force constants by finite differences in the DFT code, 2 runs (2 atoms): 35 to 41 s each on 8 vCPUs (AMD EPYC).", "search for bound states with the learned potential PET-MAD and D3(BJ) (152 atoms): 416 s on 16 vCPUs (AMD EPYC).", "HSE06-D3(BJ) single point, with a search for lower electronic states, 2 runs (150 atoms): 14 to 21 s each on one H200.", "ωB97M-V single point, with a search for lower electronic states, 2 runs (150 atoms): 23 to 25 s each on one H200.", "search for low forms with the learned potential PET-MAD and D3(BJ) (150 atoms): 1,243 s on 16 vCPUs (Intel Xeon).", "r²SCAN+rVV10 relaxation of a molecule in the DFT code, with the learned potential OrbMol-v2 choosing the steps, 2 runs (2 atoms): 12 s each on 16 vCPUs (AMD EPYC)."]}